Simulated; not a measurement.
{"formula": "Fe3Ni3Rh2", "space_group": "Pmmm", "property": "plasma frequency and Fermi velocity", "method": {"name": "r²SCAN", "program": "The DFT code and BoltzTraP2 26.3.1", "known_error": "In our tests on 28 metals, its plasma frequencies missed the measured ones by 13% in the median and were mostly too high, most of all in the magnets Fe and FeSn, at 1.7 and 2.6 times the measured."}, "notes": ["BoltzTraP2 interpolated the bands from 2366 irreducible k-points. The sums over the Fermi surface are at 300 K, without spin–orbit coupling. The plasma frequency is Drude's, unscreened. All electrons are taken to have one mean free path λ, which isn't calculated. Correlations that make electrons heavier are left out.", "These are the figures of the magnetic order that is given, and can change much with that order.", "The remaining notes are on the crystal's structure and ground state.", "r²SCAN puts the magnetic metals Cr, Fe and Co too low in energy beside many of their compounds, so one that has been made can seem unstable, most of all where that element is among its competing phases.", "r²SCAN can give a metal moments that are too large, or that the real one lacks, and can choose the wrong order."], "caution": "The crystal's structure or ground state is in some doubt; see the notes after the results.", "values": {"plasma_frequency_eV": 5.59, "rms_fermi_velocity_1e5_m_per_s": 4.78, "resistivity_times_mean_free_path_1e-16_ohm_m2": 9.46, "lowest_plasma_frequency_eV": 5.5, "highest_plasma_frequency_eV": 5.64, "resistivity_times_mean_free_path_along_best_axis_1e-16_ohm_m2": 8.71, "resistivity_times_mean_free_path_along_worst_axis_1e-16_ohm_m2": 10.8, "spin_polarisation_of_current_percent": 47}, "structure": {"cell": {"a": 3.66, "b": 3.723, "c": 7.112}, "sites": [["Fe", "1a", 0, 0, 0], ["Fe", "1c", 0, 0, 0.5], ["Fe", "1f", 0.5, 0.5, 0], ["Ni", "1h", 0.5, 0.5, 0.5], ["Ni", "2r", 0, 0.5, 0.2557], ["Rh", "2s", 0.5, 0, 0.2519]], "relaxed_in": "r²SCAN", "starting_structure": "a calculated one from the Alexandria database"}, "ground_state": {"method": "r²SCAN", "program": "dft", "energy_above_hull_meV_per_atom": 77, "magnetic_order": "ferromagnetic"}, "notes_on_the_results": {"notes": ["The plasma frequency is 5.64 eV along a, 5.64 along b and 5.50 along c, with a root mean square of 5.59.", "The resistivity times λ is 8.71 × 10⁻¹⁶ Ω m² along b, 9.12 along a and 10.8 along c, with a harmonic mean of 9.46.", "The mean plasma frequency is 4.79 eV for the majority spin and 2.89 eV for the minority spin, which add in squares. In these sums the two spins have 0.15 and 0.49 states per eV and atom, with root-mean-square velocities of 8.55 and 2.81 × 10⁵ m/s. With one relaxation time, the current's spin polarisation is 47%, in favour of the majority spin.", "The remaining notes are on the crystal's structure and ground state.", "The ground state leaves out spin–orbit coupling, which is strong on Rh, and can change or remove the moments, and with them the order and any gap."]}, "run_times": {"this_property": ["r²SCAN single point with band energies, 13 runs (8 atoms, 900 k-points, spin-polarised): from 17 s (bands at 150 k-points) to 31 s (bands at 320 k-points) on 16 vCPUs (AMD EPYC), summing to 5.4 min.", "BoltzTraP2, band interpolation and Boltzmann transport, 4 runs (8 atoms, 17 bands): from 28 s (855 irreducible k-points) to 50 s (2,366 irreducible k-points) on 4 vCPUs (AMD EPYC), summing to 2.5 min.", "Together these used 96 vCPU-minutes."]}}